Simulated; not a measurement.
{"formula": "Y3RhIrPtZn3", "space_group": "P-6", "property": "Mössbauer parameters", "of": {"nucleus": "193Ir"}, "method": {"name": "r²SCAN", "program": "dft", "known_error": "These runs use's own PAW data, which differ from the ground state's."}, "notes": ["Spin–orbit coupling is left out, which can move the gradients at and beside Ir and Pt. In our tests it moved some heavy elements' by next to nothing, and Bi's in Bi₂Se₃ by over half."], "values": {"sites": {"Ir": {"isomer_shift_mm_per_s": 2.14, "quadrupole_splitting_mm_per_s": 4.15, "Vzz_1e21_V_per_m2": 26.9, "asymmetry": 0, "Vzz_axis": "along c"}}}, "structure": {"cell": {"a": 7.154, "c": 3.872}, "sites": [["Y", "3j", 0.0063, 0.4076, 0], ["Rh", "1a", 0, 0, 0], ["Ir", "1d", "1/3", "2/3", 0.5], ["Pt", "1f", "2/3", "1/3", 0.5], ["Zn", "3k", 0.0039, 0.7571, 0.5]], "relaxed_in": "r²SCAN", "starting_structure": "a calculated one from the Open Quantum Materials Database"}, "ground_state": {"method": "r²SCAN", "program": "dft", "energy_above_hull_meV_per_atom": 6, "magnetic_order": "none"}, "notes_on_the_results": {"notes": ["The parameters are for atoms at rest. Velocities are for the γ ray of 73 keV. The splitting has the sign of eQVzz, for the ground level's tabulated quadrupole moment Q of +751 mb (Stone, IAEA, INDC(NDS)-0833, 2021).", "By Löwdin's projections in the DFT code, Ir's d orbitals hold 8.34 electrons, and dxy + dx²−y² − (dxz + dyz)/2 − dz² is +0.03, with z along the axis of Vzz. These counts move charge from anions to cations, so they compare only between sites with like neighbours, and to about 0.03 electron. A positive imbalance makes Vzz more positive, but uneven p orbitals, which aren't counted, often outweigh it.", "The isomer shift is against Ir metal, from the density at the nucleus by a straight line that is fitted to the measured shifts of 7 sites. So few sites make the known error itself unsure, and five of them are complex ions, which we calculated in salts of our own choice."]}, "run_times": {"this_property": ["r²SCAN single point with electric field gradients (9 atoms, 3,024 k-points): 86 s on 4 vCPUs (Intel Xeon).", "r²SCAN single point with electric field gradients on a coarser k-mesh as a check (9 atoms, 1,377 k-points): 38 s on 4 vCPUs (Intel Xeon).", "r²SCAN single point (9 atoms, 637 k-points): 34 s on 4 vCPUs (AMD EPYC).", "Together these used 11 vCPU-minutes."]}}